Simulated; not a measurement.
{"series": "The residual resistivity of V3Si (A15) as it loses its order", "what_changes": "the long-range chemical order, and lastly the lattice", "about": "These values are gathered from the members' own records, and the series may have further members that aren't given here. A pair of members is compared in the methods that have both. The methods disagree on it if two put it in opposite orders, each by more than any stated margin, and it's otherwise too close to tell if one is within that margin. Signs are counted likewise. A percentage is null where the mean size is within the margin. Agreement between methods doesn't show that they're right.", "quantities": [{"quantity": "the residual resistivity, in µΩ·cm", "methods_and_checks": [{"for": ["an order of 0.75"], "about": "The Kubo–Greenwood formula on plane-wave DFT in VASP, with our own extrapolation from an added scattering rate η to none, in three random supercells of about 200 sites, with their atoms at rest after relaxations by a learned potential and then PBEsol. The cells' scatter leaves a value unsure by several per cent or more, in all the methods alike, so close members' order is unsure. We didn't calculate whether a crystal would hold so much disorder. We compared about 680 of our results with about 3 defects for each 100 sites, in PBEsol, with the dilute limit by another method and program, which they needn't match exactly. In hosts with ample carriers, about 530 defects with no spin gave a median of 0.99 times that limit, with four fifths between 0.78 and 1.22 times, and all between 0.3 and 2.5. Another 70 weak scatterers, whose limit is under 5 µΩ·cm, gave 0.8 to 2.3 times, and 34 that were run with spin 0.2 to 1.9. In semimetals and other hosts with few carriers, 46 gave 0.1 to 3.3 times. That leaves out the cases that we call unresolved and ten whose guests lay in another place, and no larger amount was compared. The functionals share these errors, so their spread is no bound on them. This method narrowly passed its lab check on crystals. r²SCAN (or PBEsol, for three with moments) was off by a factor of 1.32 on average, where our limit for passing is 1.35, against the measured residual resistivities of 21 crystals with 2 to 26% of vacancies or solutes. It gave 0.6 to 1.3 times the measured value, but 3.5 times for one nitride whose perfect crystal is unstable. It put in the right order all ten pairs that differ only in amount, and whose measured values differ by over 20%. None had interstitials or exchanged atoms, and none was of NiAl, TiN, Ru, Mo, Rh or Ir."}, {"for": ["amorphous"], "about": "The Kubo–Greenwood formula on plane-wave DFT in VASP, with our own extrapolation from an added scattering rate η to none, in three glasses of about 140 atoms that a learned potential quenched, with their atoms at rest after relaxations by a learned potential and then PBEsol. The cells' scatter leaves a value unsure by several per cent or more, in all the methods alike, so close members' order is unsure. We haven't tested the size of the glass's cell, or the speed of its quench. This method missed its lab check on glasses. r²SCAN (or PBEsol, for one with moments) was off by a factor of 1.5 on average, where our limit for passing is 1.35, against the measured resistivities of 14 amorphous alloys of transition metals with Si, Al or N. It was too low for 12 of them, and sevenfold too low for the richest in Si. It also put two of Ti with Si in the wrong order, among three pairs that differ only in composition. All were of two elements, only one had N, and none had Cu, Ru, Rh, Ir, B, C, O or two transition metals."}], "members": [{"member": "an order of 0.75", "note": "The perfect crystal should give zero, but gives 12 µΩ·cm in r²SCAN, 15 µΩ·cm in PBEsol and 15 µΩ·cm in LDA, as the fit can take low transitions between a crystal's own bands for scattering. This value may be too high by about as much. These cells have no spin, though r²SCAN gives their host or guest moments in some of our other runs. So r²SCAN's value may not be for its own lowest state. In our other runs this crystal has imaginary harmonic phonons in PBEsol, though those hadn't converged with their meshes, and the perfect supercell's atoms moved little here. ", "r²SCAN": 112.0, "PBEsol": 107.0, "LDA": 106.0}, {"member": "amorphous", "note": "Its moments began parallel, and its electrons' spins never flip. Unaligned moments or spin–orbit coupling could raise the value. r²SCAN tends to overestimate metals' moments.", "PBEsol": 156.0, "r²SCAN": 167.0, "LDA": 152.0}], "agreement": {"margin": 2.0, "all methods": {"on_each_member's_sign": {"agree": 2, "disagree": 0}, "on_each_pair's_order": {"agree": 1, "disagree": 0}}, "PBEsol against r²SCAN": {"on_each_member's_sign": {"agree": 2, "disagree": 0}, "on_each_pair's_order": {"agree": 1, "disagree": 0}, "mean_difference": -8.0, "mean_absolute_difference_as_percent_of_the_mean_size": 5.7, "mean_absolute_difference_in_changes_between_members_as_percent_of_their_mean_size": 10.9}, "LDA against r²SCAN": {"on_each_member's_sign": {"agree": 2, "disagree": 0}, "on_each_pair's_order": {"agree": 1, "disagree": 0}, "mean_difference": -10.5, "mean_absolute_difference_as_percent_of_the_mean_size": 7.5, "mean_absolute_difference_in_changes_between_members_as_percent_of_their_mean_size": 16.4}}}]}